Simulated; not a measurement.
{"formula": "Ba2Pt3AuSb4", "space_group": "P-4m2", "property": "Bader charges", "method": {"name": "r²SCAN+rVV10, with Bader's analysis of the density", "program": "our DFT code", "known_error": "In our tests on over 100 crystals, our DFT code's and VASP's mean charges of an element differed by 0.01 e in the median, and by about 0.3 e at most, in perchlorates, where our DFT code's match a calculation with all the electrons."}, "notes": ["Sites are numbered by element in the order of the structure's list, and are given only where an element's atoms differ by 0.05 e or more.", "A Bader charge is not an oxidation state: in a salt it's usually smaller, and in an alloy it also counts how the atoms share the space.", "Our own script averages the atoms' charges, and gives any maximum of the density on a bond between two like atoms of a non-metal or metalloid to those atoms.", "Electrons between the atoms, as in an electride, count as an atom's unless the density has a maximum there.", "The values leave out spin–orbit coupling."], "values": {"mean_charges_e": {"Ba": 1.3, "Pt": -1.02, "Au": -0.63, "Sb": 0.27}, "charges_of_unlike_sites_e": {"Pt1": -0.87, "Pt2": -1.1, "Sb1": 0.35, "Sb2": 0.35, "Sb3": 0.2}, "mean_basin_volumes_Å3": {"Ba": 25.3, "Pt": 25.4, "Au": 24.1, "Sb": 23.4}}, "structure": {"cell": {"a": 4.795, "c": 10.625}, "sites": [["Ba", "2g", 0, 0.5, 0.2449], ["Pt", "1a", 0, 0, 0], ["Pt", "2g", 0, 0.5, 0.6166], ["Au", "1b", 0.5, 0.5, 0], ["Sb", "1c", 0.5, 0.5, 0.5], ["Sb", "1d", 0, 0, 0.5], ["Sb", "2g", 0, 0.5, 0.869]], "relaxed_in": "r²SCAN+rVV10", "starting_structure": "a calculated one from the Alexandria database"}, "ground_state": {"method": "r²SCAN+rVV10", "program": "our DFT code", "energy_above_hull_meV_per_atom": 18, "magnetic_order": "none"}, "run_times": {"this_property": ["Our DFT code, r²SCAN+rVV10 single point with Bader charges (10 atoms, 384 k-points): 35 s on 4 vCPUs (AMD EPYC)."]}}